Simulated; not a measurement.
{"formula": "La12Fe3In2", "space_group": "I4/mmm", "property": "electric field gradients and quadrupole couplings", "method": {"name": "r²SCAN", "program": "dft", "known_error": "In our tests on 74 crystals, none a known magnet or with a U, 83 quadrupole couplings lay typically 10% from the measured ones, but small ones can be far off, and in four salts with nearly degenerate d orbitals Fe's Mössbauer splittings were mostly 1.6 to 3 times too large."}, "notes": ["The gradients are for atoms at rest. Vzz is the tensor's principal value of largest size. A coupling is the size of eQVzz/h, for the isotope's tabulated quadrupole moment Q (Stone, IAEA, INDC(NDS)-0833, 2021). A site's number counts its element's sites in the structure's order.", "Spin–orbit coupling is left out, which can move the gradients at and beside In. In our tests it moved some heavy elements' by next to nothing, and Bi's in Bi₂Se₃ by over half.", "The gradients are those of the magnetic state, whose order, uneven filling of the orbitals or slight distortion can give a site a gradient or an asymmetry that the structure's symmetry forbids. Where it makes a site's atoms differ, the largest is given. An NQR line leaves out the hyperfine field of that order, which would split it.", "The remaining notes are on the crystal's structure and ground state.", "r²SCAN puts the magnetic metals Cr, Fe and Co too low in energy beside many of their compounds, so one that has been made can seem unstable, most of all where that element is among its competing phases.", "r²SCAN can give a metal moments that are too large, or that the real one lacks, and can choose the wrong order."], "caution": "Some of these results are doubtful; see the notes after them.", "structure": {"cell": {"a": 10.14, "c": 10.599}, "sites": [["La", "8h", 0.3086, 0.3086, 0], ["La", "16n", 0, 0.2428, 0.1944], ["Fe", "2a", 0, 0, 0], ["Fe", "4e", 0, 0, 0.3853], ["In", "4c", 0, 0.5, 0]], "relaxed_in": "r²SCAN", "starting_structure": "a guess, made by putting other elements into another crystal's structure, and relaxing or resizing it with learned potentials"}, "values": {"sites": {"La1": {"Vzz_1e21_V_per_m2": 3.7, "asymmetry": 0.42, "isotope": "139La", "quadrupole_coupling_size_MHz": 18.4, "highest_NQR_line_MHz": 3.88}, "La2": {"Vzz_1e21_V_per_m2": -11.5, "asymmetry": 0.88, "isotope": "139La", "quadrupole_coupling_size_MHz": 57.3, "highest_NQR_line_MHz": 11.3}, "Fe1": {"Vzz_1e21_V_per_m2": -7.67, "asymmetry": 0.0}, "Fe2": {"Vzz_1e21_V_per_m2": -2.17, "asymmetry": 0.0}, "In": {"Vzz_1e21_V_per_m2": -7.02, "asymmetry": 0.6, "Vzz_axis": "at right angles to c", "isotope": "115In", "quadrupole_coupling_size_MHz": 131, "highest_NQR_line_MHz": 21.2}}}, "ground_state": {"method": "r²SCAN", "program": "dft", "energy_above_hull_meV_per_atom": 101, "magnetic_order": "antiferromagnetic"}, "notes_on_the_results": {"notes": ["By Löwdin's projections, In's p orbital along the axis of Vzz holds 0.82 electrons, and the two across it 0.83 each on average. These counts move charge from anions to cations, so they compare only between sites with like neighbours, and to about 0.03 electron. In our tests an imbalance of under 0.2 electron followed the gradient poorly.", "At La1, La2, Fe1 and Fe2, a coarser mesh of k-points may change the gradient by up to a quarter, or by 0.04 × 10²¹ V/m² where it is small.", "Where the asymmetry is near 1, Vzz's sign and axis say little."]}, "run_times": {"this_property": ["r²SCAN single point with electric field gradients, 2 runs (34 atoms, spin-polarised): 2.2 min (54 k-points) and 3.8 min (5×5×5 k-mesh) on 16 vCPUs (Intel Xeon).", "r²SCAN single point (34 atoms, 5×5×5 k-mesh, spin-polarised): 8.7 min on 16 vCPUs (Intel Xeon).", "Together these used 3.9 vCPU-hours."]}}